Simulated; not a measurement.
{"formula": "Y2W2O9", "space_group": "Pbcn", "property": "electric field gradients and quadrupole couplings", "method": {"name": "r²SCAN", "program": "dft", "known_error": "In our tests on 74 crystals, 83 quadrupole couplings of various elements lay typically 10% from the measured ones, and within 25% four times in five, though small ones can be far off."}, "notes": ["The gradients are for atoms at rest. Vzz is the tensor's principal value of largest size. A coupling is the size of eQVzz/h, for the isotope's tabulated quadrupole moment Q (Stone, IAEA, INDC(NDS)-0833, 2021). A site's number counts its element's sites in the structure's order.", "Spin–orbit coupling is left out, which can move the gradients at and beside W. In our tests it moved some heavy elements' by next to nothing, and Bi's in Bi₂Se₃ by over half.", "We haven't compared a gradient at W with measurement, so the known error doesn't cover it.", "The remaining notes are on the crystal's structure and ground state.", "The gap in r²SCAN is typically 20 to 30% too narrow, by our tests."], "caution": "Some of these results are doubtful; see the notes after them.", "values": {"sites": {"Y": {"Vzz_1e21_V_per_m2": 10.2, "asymmetry": 0.17}, "W": {"Vzz_1e21_V_per_m2": -38.4, "asymmetry": 0.46}, "O1": {"Vzz_1e21_V_per_m2": 5.79, "asymmetry": 0.69, "Vzz_axis": "at 22° to its shortest bond (to W)", "isotope": "17O", "quadrupole_coupling_size_MHz": 3.58, "highest_NQR_line_MHz": 0.998}, "O2": {"Vzz_1e21_V_per_m2": -2.37, "asymmetry": 0.91, "Vzz_axis": "at 66° to its shortest bond (to W)", "isotope": "17O", "quadrupole_coupling_size_MHz": 1.47, "highest_NQR_line_MHz": 0.394}, "O3": {"Vzz_1e21_V_per_m2": 3.03, "asymmetry": 0.18, "Vzz_axis": "at 19° to its shortest bond (to W)", "isotope": "17O", "quadrupole_coupling_size_MHz": 1.88, "highest_NQR_line_MHz": 0.559}, "O4": {"Vzz_1e21_V_per_m2": 2.78, "asymmetry": 0.53, "Vzz_axis": "at 26° to its shortest bond (to W)", "isotope": "17O", "quadrupole_coupling_size_MHz": 1.72, "highest_NQR_line_MHz": 0.491}, "O5": {"Vzz_1e21_V_per_m2": 1.48, "asymmetry": 0.96, "Vzz_axis": "at 79° to its shortest bond (to Y)", "isotope": "17O", "quadrupole_coupling_size_MHz": 0.915, "highest_NQR_line_MHz": 0.244}}}, "structure": {"cell": {"a": 22.969, "b": 5.318, "c": 5.535}, "sites": [["Y", "8d", 0.2017, 0.2244, 0.0472], ["W", "8d", 0.0756, 0.2546, 0.6378], ["O", "4c", 0, 0.6515, 0.25], ["O", "8d", 0.0552, 0.066, 0.3934], ["O", "8d", 0.1, 0.461, -0.0116], ["O", "8d", 0.1463, 0.1148, 0.6986], ["O", "8d", 0.2402, 0.4967, 0.3036]], "relaxed_in": "r²SCAN", "starting_structure": "a calculated one from the Materials Project"}, "ground_state": {"method": "r²SCAN", "program": "dft", "energy_above_hull_meV_per_atom": 63, "magnetic_order": "none"}, "notes_on_the_results": {"notes": ["By Löwdin's projections, O1's p orbital along the axis of Vzz holds 1.54 electrons, and the two across it 1.69 each on average; O3's p orbital along the axis of Vzz holds 1.58 electrons, and the two across it 1.67 each on average; O4's p orbital along the axis of Vzz holds 1.57 electrons, and the two across it 1.67 each on average. These counts move charge from anions to cations, so they compare only between sites with like neighbours, and to about 0.03 electron. In our tests an imbalance of under 0.2 electron followed the gradient poorly.", "Where the asymmetry is near 1, Vzz's sign and axis say little.", "The remaining notes are on the crystal's structure and ground state.", "Another structure of this formula, one from the Materials Project in space group P-1, lies 20 meV per atom below the crystal."]}, "run_times": {"this_property": ["r²SCAN single point with electric field gradients (52 atoms, 64 k-points): 45 s on 16 vCPUs (Intel Xeon).", "r²SCAN single point (52 atoms, 64 k-points): 36 s on 16 vCPUs (Intel Xeon).", "Together these used 22 vCPU-minutes."]}}